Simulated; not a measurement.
{"formula": "Ba2AsP", "space_group": "Cm", "property": "relaxed structure and formation energy", "method": {"name": "r²SCAN+rVV10", "program": "dft"}, "notes": ["A learned potential took the relaxation's first steps, and DFT finished it. No distortion of lower symmetry was looked for, except any that an order of spins or orbitals brings, so the crystal may be unstable against one.", "The hull is built from a list of measured and predicted phases of these elements, in the same method. Most of those were relaxed by a learned potential and then loosely by DFT, which in a few left the potential's cell as it was.", "A label such as Ba1 counts that element's sites, in the structure's order.", "The formation energy is relative to bcc Ba, grey As and black P (measured enthalpies usually start from red P or else from white P, which lies higher).", "Our list of phases has no other structure of this formula, so none was compared."], "caution": "Some of these results are doubtful; see the notes after them.", "values": {"formation_energy_eV_per_atom": -1.228, "energy_above_hull_meV_per_atom": 64, "cohesive_energy_eV_per_atom": 3.99, "band_gap_eV": 0.16, "gap_is_direct": false, "least_direct_gap_eV": 0.18, "density_g_per_cm3": 4.97, "volume_Å3_per_atom": 31.76, "magnetic_order": "none", "dimensions_of_bonding": 3, "is_polar": true, "nearest_neighbours_Å": {"As–P": 2.38, "Ba–P": 3.2}, "neighbours": {"Ba1": "3 P (1 at 3.20 and 2 at 3.42 Å), 4 As (2 at 3.26 and 2 at 3.57 Å) and 1 Ba at 3.40 Å", "Ba2": "4 P (2 at 3.23 and 2 at 3.59 Å), 3 As (1 at 3.23 and 2 at 3.39 Å) and 1 Ba at 3.40 Å", "As": "1 P at 2.38 Å and 7 Ba at 3.23 to 3.57 Å", "P": "1 As at 2.38 Å and 7 Ba at 3.20 to 3.59 Å"}, "lowest_mixture_of_other_formulas": [{"formula": "Ba5As4", "space_group": "Cmce", "share_of_atoms": 0.562, "formation_energy_eV_per_atom": -1.375, "structure_is_by_analogy": true}, {"formula": "Ba3P4", "space_group": "Fdd2", "share_of_atoms": 0.438, "formation_energy_eV_per_atom": -1.186, "structure_is_from": "the Materials Project"}], "energy_above_that_mixture_meV_per_atom": 64}, "structure": {"cell": {"a": 11.347, "b": 4.523, "c": 5.01, "beta": 98.75}, "sites": [["Ba", "2a", 0, 0, 0], ["Ba", "2a", 0.2546, 0, 0.4571], ["As", "2a", 0.543, 0, 0.5574], ["P", "2a", 0.7149, 0, 0.8945]], "relaxed_in": "r²SCAN+rVV10", "before_relaxation": {"source": "a calculated one from the Alexandria database", "space_group": "Cm", "cell": {"a": 11.489, "b": 4.591, "c": 5.065, "beta": 98.37}, "sites": [["Ba", "2a", 0, 0, 0], ["Ba", "2a", 0.2571, 0, 0.467], ["As", "2a", 0.5453, 0, 0.5618], ["P", "2a", 0.716, 0, 0.8978]]}}, "notes_on_the_results": {"notes": ["With a gap as narrow as this crystal's, r²SCAN+rVV10 can put the wrong valley lowest, as it does in Ge.", "Through its 3 P, Ba1 shares edges with 2 Ba, and corners with 14 Ba (Ba–P–Ba 82 to 138°). Through its 4 P, Ba2 shares edges with 6 Ba, and corners with 12 Ba (Ba–P–Ba 82 to 164°). That count leaves out As.", "No moments survive from a start with parallel spins.", "The band gap is indirect, from the zone-boundary point k = (1, 0, 0) to a point near k = (0.87, 0, −0.07). At their nearest, the two edges' k-points lie 0.12 Å⁻¹ apart. The least direct gap lies at the zone-boundary point k = (1, 0, 0). Here k is in the reciprocal axes of the conventional cell.", "In r²SCAN+rVV10, a gap as narrow as this crystal's is often half the real one, or less."], "on_the_method": {"known_error": "On compounds with a large volume per atom in our tests, it missed measured formation enthalpies by 0.06 eV per atom and volumes by 1.7% on average. Its competing phases and elements may have used any of our builds. Put on one zero, their energies agreed within 0.13 meV per atom in nine of ten, but about one magnetic run in fifty ended in another state."}}, "run_times": {"relaxation_and_ground_state": ["The learned potential PET-MAD, first guess at the structure, which DFT may not use (4 atoms): 12 s on 4 vCPUs (AMD EPYC).", "r²SCAN+rVV10 single point, 2 runs (4 atoms): 12 s (72 k-points, spin-polarised) and 13 s (360 k-points) on 4 vCPUs (AMD EPYC).", "r²SCAN+rVV10 relaxation (4 atoms, 162 k-points, 7 steps): 22 s on 4 vCPUs (AMD EPYC).", "r²SCAN+rVV10 single point with band energies (4 atoms, 192 k-points, bands at 258 k-points): 8 s on 16 vCPUs (AMD EPYC).", "r²SCAN+rVV10 single point with band energies, 3 runs (4 atoms, 192 k-points): from 9 s (bands at 22 k-points) to 10 s (bands at 11 k-points) on 4 vCPUs (AMD EPYC), summing to 29 s.", "Together these used 8.0 vCPU-minutes."]}}